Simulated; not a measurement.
{"film": "amorphous InGaZnO₄", "defect": "one added F", "series": "Added F atoms in amorphous InGaZnO₄, from site to site", "method": "Plane-wave PAW DFT in our DFT code, at the one k-point (¼, ¼, ¼) and at the film's own fixed lattice. r²SCAN found the structures, with the middle of a smooth cutoff at 330 eV in the searches and then at 540 eV. HSE06, DD-PBE0 and HISS are single points at those structures, at 510 eV. DD-PBE0 has 1/ε∞ = 0.276 of exact exchange, by the film's calculated ε∞, and HISS is a double range-separated hybrid. An even number of electrons was relaxed without spin, and then tested for a lower magnetic state in r²SCAN, but not in the hybrids. \"HSE06, relaxed\" is no single point, but has each structure converged again in HSE06. At each charge DFT relaxed starting structures about the site. Where a first round of those gave a form of the wanted sort, with an even number of electrons, a learned potential proposed more. The lowest form of that sort was taken, which needn't be the lowest in the cell. Where hops were searched, it then settled, step by step, into any lower minimum that it reaches with its charge kept, either over less than 0.2 eV or, if that minimum is no hop away, by a way no higher than its lowest hop. The film wasn't annealed about it. Only the ion F⁻ was searched, between the film's atoms or in the place of an O that it pushes out. The first starts lay within about 3.5 Å of the chosen O, and were followed wherever they relaxed to. A formation energy has the Fermi level at the same method's conduction edge, counts F from ½F₂ at rest, and has Kumagai and Oba's correction for a charge's images. The edges are from a 2×2×2 mesh through Γ. Electrons that spread over more than a quarter of the atoms are the band's, and give no value. Atoms' charges and spins, lengths and harmonic wavenumbers are r²SCAN's, the last with all but the defect's own atoms held. A free energy adds the ideal gases, those atoms' modes and an O₂'s spin states, less the chosen O's three modes for each O of the film that those atoms include or replace, and no other change in the film's vibrations or edges. To see whether the glass itself had relaxed, each of r²SCAN's forms was undone and relaxed, which can miss a gain. A form one hop away wasn't, and may include one. It's the end of a hop that was recorded, and others may end lower. In, Ga and Zn count as bonded to O, F or N within 2.65, 2.35 and 2.5 Å, and to Cl within 0.35 more. Two anions are bonded within 2.1 Å, or 2.3 with Cl. A metal's count of O leaves out an added O₂. Its bond to O is broken or made if it passes that length by 0.15 Å on both sides. Coordinates are in Å from the middle of the defect's anions, or from the O that has most of a lone hole, as are a form's distances to the chosen site and to other forms. The film's change leaves out any atom that is added or taken out, with its bonds.", "film's_making": "The film is modelled by 8 cubic, periodic and stoichiometric cells of 168 atoms, with no surface and no hydrogen of their own. A learned potential cooled each from a melt, at 10 K/ps from 1,900 to 700 K, at no pressure. r²SCAN relaxed the cells to zero pressure, though a cube keeps a shear stress of about 1 GPa, and aged them: it put a vacancy (neutral, and +2) or a proton at each O, or a hydride beside each metal atom, relaxed, undid that and relaxed again, and kept any form that was over 0.04 eV lower with no O–O or metal–metal bond. A wider search can still find lower ones. A sputtered or ALD film isn't made so, and its structure may differ.", "known_errors": "At 30 sites of ten such defects in three compositions, r²SCAN's search was repeated with up to twice the starts and other random shakes. Of their 55 forms, 51 kept their energy within 0.05 eV. The other four differed by 0.3 to 0.5 eV (20 to 35% of r²SCAN's mean gap), two each way, so a search can miss a lower form. In cells four times as large, relaxed again in r²SCAN at the lower cutoff and with no new search, 55 formation energies moved by 0.13 eV, and 39 levels by 0.12 (root mean squares; both about 9% of that gap). Those of charged added O, of two holes and of two trapped electrons moved by up to 0.5. At the same structures, 16 r²SCAN levels differed in VASP by 0.04 eV, and 47 formation energies by 0.08 (root mean squares; 3 and 6% of that gap).", "lab_check": "No energy or level of this defect in an amorphous film was compared with a measurement, so those and their trends with composition are unchecked. In crystals, the enthalpies of making ZnF₂ and GaF₃ from their metals' oxides and F₂, with O₂ given off, were compared with measured ones, at 298 K and with r²SCAN's harmonic modes. HSE06's were 2.5% off (0.05 eV for each F; a root mean square), within our bar of 0.2 eV, r²SCAN's and DD-PBE0's 3%, and HISS's 6%. HSE06's gap of amorphous InGaZnO₄ is 21% under measured ones, and DD-PBE0's and HISS's are 8 to 9% over.", "cell": {"atoms": "In24 Ga24 Zn24 O96", "side_Å": 12.84, "film's_density_g/cm³": 5.84}, "site": "cell 5, site 102, an O that was chosen at random, apart from its cell's others", "cell's_gap_eV": {"r²SCAN": 1.36, "HSE06": 2.48, "DD-PBE0": 3.43, "HISS": 3.39, "HSE06, relaxed": 2.52}, "calculated_static_permittivity_in_the_correction": 13.1, "charges": [{"charge": "−1", "starting_structures": "45", "it_is": "a fluoride ion", "its_anions": [{"atom": "F", "its_metals_(and_how_many_O_each_has)": "In at 2.10 Å (5 O), In at 2.23 Å (4 O)", "Bader_charge_e": -0.8}], "from_the_chosen_site_Å": 4.61, "film's_change": {"furthest_move": "O by 0.63 Å", "move_over_0.5_Å": "1 O"}, "atoms_within_3.5_Å_xyz": "F 0.00 0.00 0.00; In 1.46 0.88 -1.23; In -1.57 1.09 1.14; O -1.16 -0.59 2.25; O 0.87 2.55 -0.12; O -1.23 -2.27 -0.90; O -2.04 1.81 -0.75; O 1.18 -0.73 -2.58; In -1.34 -2.40 1.27; Ga 0.21 -2.29 -1.99; O 3.04 0.11 -0.09; O 1.23 -2.08 1.95; Ga 0.51 -0.72 2.98; Zn 2.68 -1.81 0.44; O 1.53 0.76 2.79; O 1.72 -2.81 -0.97", "its_own_atoms'_wavenumbers_cm⁻¹": [423, 263, 164], "formation_energy_eV": {"r²SCAN": -3.23, "HSE06": -3.13, "DD-PBE0": -3.57, "HISS": -3.72, "HSE06, relaxed": -3.16}, "of_which_the_images'_correction_in_r²SCAN_eV": 0.1, "to_add_for_a_free_energy_eV": {"against": "1 bar of F₂", "100 °C": 0.32, "250 °C": 0.44}}], "note_on_the_runs": "A run of rough relaxations has up to four, with the time of all and the steps of the longest.", "run_times": ["rough r²SCAN relaxations of a search, in our DFT code, 14 runs (168 to 169 atoms): 52 to 1,638 s each on 4 vCPUs (AMD EPYC, Intel Xeon).", "relaxations with a learned potential, and not DFT (169 atoms): 6 s on one shared H100.", "r²SCAN relaxation and single point, in our DFT code (169 atoms): 162 s on 8 vCPUs (AMD EPYC).", "single points in HSE06, DD-PBE0, HISS, with the search for lower states, in our DFT code (169 atoms): 66 s on one H100.", "HSE06 relaxation and single point, in our DFT code (169 atoms): 23 s on one H100.", "r²SCAN force constants by finite differences, in our DFT code, 2 runs (168 to 169 atoms): 166 to 234 s each on 8 vCPUs (AMD EPYC).", "the molecule F₂ in each method, with its modes, in our DFT code (2 atoms): 120 s on 8 vCPUs (AMD EPYC).", "r²SCAN relaxation and single point, in our DFT code (168 atoms): 12 s on one H200.", "single points in HSE06, DD-PBE0, HISS, with the search for lower states, in our DFT code (168 atoms): 46 s on one H200.", "HSE06 relaxation and single point, in our DFT code (168 atoms): 19 s on one H200.", "single points in r²SCAN, HSE06, DD-PBE0, HISS, with the search for lower states, in our DFT code (168 atoms): 130 s on one H100.", "single points in HSE06, with the search for lower states, in our DFT code (168 atoms): 35 s on one H200."]}